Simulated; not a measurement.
{"material": "amorphous Hf₂Sc₂O₇ on 4H-SiC", "family": "amorphous insulators on GaN and silicon carbide", "design": {"channel": "4H-SiC", "host": "Sc", "guest": "Hf", "share": 0.5, "nitrogen": 0}, "what": "one cell of amorphous Hf₂Sc₂O₇", "formula": "Hf18Sc18O63", "method": "Quenched from the melt with the learned potential PET-MAD, which also gave the vibrations, and relaxed with its cell in r²SCAN (our DFT code). The gap with vibrations is from one snapshot, so its difference from the gap at rest is noisy. A gap is at Γ. It passes over one filled level for every 20 anions, and up to as many empty ones that are spread over fewer than ten atoms. The optical permittivity is from r²SCAN in VASP.", "check_against_measurements": {"summary": "Barriers for holes were compared with 18 photoemission values from three groups, mostly of simple oxides on GaN. A change of insulator within one group's values was 0.63 eV off, against 1.03 eV for predicting no change, but among the metal oxides alone it was hardly better than predicting no change. Barriers for electrons failed the same check (1.6 eV off, no better than no change), and oxynitrides, the interface's own dipole and the other properties are unchecked.", "properties": {"barrier for holes": {"bar": "missed, with an error in a change of 0.63 eV, where 0.5 was allowed and predicting no change gives 1.03", "least_change_taken_as_resolved": "0.65 eV"}}, "failed": {"barrier for electrons": "an error in a change of 1.63 eV, against a bar of 0.50 and 1.60 for predicting no change"}}, "known_limit": "Against 12 measured cases on GaN and SiC, ten of this method's conduction edges were within about 0.8 eV, as often high as low. MgO's was about 3 eV too low, and that of an oxide of Al and Ti 1.5 eV too high. So a change in the barrier for electrons between insulators was no better than predicting none.", "caveats": ["By our own rule, a cell is partly crystallised if its cations' strongest Bragg peak is over half a perfect crystal's. Glassy ones have 0.15 to 0.4 of it, and some lie between.", "The hybrid's gaps of these glasses can miss those of real films by about 2 eV either way. Silica's is 9.9 eV against a measured 8.9 (Afanas'ev and Stesmans, 2000), and MgO's barriers on GaN are 2.3 eV for holes and 0.1 for electrons, against a measured 1.2 and 2.8 (Supardan and colleagues, 2019)."], "quench_ps": 14.1, "partly_crystallised": false, "density_g_cm3": 6.632, "optical_permittivity_zz": 4.179, "gap_ev": {"r2scan": 4.37, "hse06": 5.546, "dielectric_dependent_pbe0": 6.205, "dielectric_dependent_pbe0_with_vibrations": 5.791}, "cations": {"Hf": {"anions_around": 6.111, "median_bond_angstrom": 2.105}, "Sc": {"anions_around": 6.222, "median_bond_angstrom": 2.128}}, "largest_force_left_ev_angstrom": 0.032, "structure_from_learned_potential": {"lattice_angstrom": [[10.823, 0.0, 0.0], [0.0, 10.823, 0.0], [0.0, 0.0, 10.823]], "sites_fractional": [["O", 0.861, 0.5092, 0.8336], ["Hf", 0.0093, 0.8494, 0.9835], ["Hf", 0.5162, 0.8178, 0.7917], ["Hf", 0.7781, 0.6969, 0.4457], ["O", 0.1575, 0.3459, 0.9811], ["O", 0.1561, 0.8016, 0.1029], ["O", 0.0111, 0.0248, 0.3802], ["Hf", 0.1078, 0.8731, 0.2703], ["Hf", 0.7969, 0.6405, 0.9917], ["Sc", 0.6068, 0.261, 0.1172], ["O", 0.7239, 0.8143, 0.0502], ["O", 0.7256, 0.2491, 0.7681], ["Hf", 0.178, 0.9839, 0.6976], ["Sc", 0.3688, 0.0823, 0.1863], ["O", 0.1458, 0.8532, 0.8476], ["O", 0.6249, 0.3886, 0.9759], ["O", 0.4401, 0.2078, 0.0401], ["O", 0.594, 0.9257, 0.6776], ["Sc", 0.0472, 0.4156, 0.5278], ["O", 0.2504, 0.0704, 0.0278], ["Sc", 0.5745, 0.2947, 0.6712], ["Hf", 0.6606, 0.0566, 0.3916], ["O", 0.2748, 0.2436, 0.2459], ["O", 0.7871, 0.0809, 0.5567], ["O", 0.6216, 0.6064, 0.0726], ["Sc", 0.8267, 0.6507, 0.7157], ["O", 0.4427, 0.1824, 0.7425], ["Sc", 0.5091, 0.5609, 0.5926], ["O", 0.3592, 0.9354, 0.7558], ["Hf", 0.0936, 0.1638, 0.9653], ["O", 0.8925, 0.7869, 0.5983], ["O", 0.6288, 0.4093, 0.503], ["Sc", 0.963, 0.5303, 0.2052], ["O", 0.527, 0.4565, 0.7476], ["O", 0.1839, 0.5255, 0.1809], ["O", 0.8981, 0.5649, 0.5276], ["O", 0.1772, 0.6005, 0.9077], ["Hf", 0.5288, 0.5352, 0.9156], ["O", 0.1349, 0.3729, 0.6934], ["O", 0.6527, 0.6754, 0.8389], ["O", 0.7146, 0.0065, 0.217], ["O", 0.1469, 0.2661, 0.4795], ["Sc", 0.8622, 0.1131, 0.1752], ["O", 0.411, 0.6741, 0.1955], ["O", 0.8839, 0.3198, 0.5601], ["O", 0.5231, 0.1661, 0.2783], ["Hf", 0.2179, 0.706, 0.7594], ["O", 0.8983, 0.7482, 0.8716], ["O", 0.5578, 0.1758, 0.5164], ["Hf", 0.8787, 0.1941, 0.6868], ["O", 0.7683, 0.8914, 0.4133], ["O", 0.2099, 0.1386, 0.8079], ["Sc", 0.2664, 0.2579, 0.6323], ["O", 0.9633, 0.2666, 0.8487], ["O", 0.1639, 0.8194, 0.6055], ["O", 0.1589, 0.5482, 0.4579], ["O", 0.973, 0.7691, 0.3675], ["O", 0.9739, 0.3921, 0.3352], ["O", 0.7885, 0.5588, 0.3106], ["Hf", 0.2815, 0.3745, 0.1126], ["O", 0.2226, 0.0186, 0.2889], ["O", 0.6355, 0.7396, 0.3008], ["O", 0.4497, 0.6263, 0.4288], ["O", 0.2426, 0.7648, 0.3506], ["O", 0.3812, 0.487, 0.013], ["Sc", 0.4615, 0.0291, 0.6031], ["Sc", 0.0637, 0.4589, 0.8368], ["Sc", 0.8009, 0.3433, 0.928], ["Sc", 0.799, 0.8409, 0.2117], ["O", 0.2769, 0.0762, 0.5714], ["Hf", 0.1201, 0.1737, 0.3241], ["Sc", 0.575, 0.5681, 0.2461], ["O", 0.401, 0.6835, 0.7001], ["Hf", 0.7943, 0.3799, 0.3943], ["O", 0.7693, 0.2083, 0.0539], ["Hf", 0.2914, 0.5821, 0.3384], ["O", 0.4486, 0.9168, 0.1906], ["Hf", 0.912, 0.9536, 0.5189], ["O", 0.0754, 0.607, 0.6956], ["O", 0.6703, 0.6579, 0.5864], ["Hf", 0.4958, 0.3177, 0.3929], ["O", 0.4243, 0.7164, 0.9451], ["O", 0.9226, 0.6996, 0.1177], ["O", 0.0036, 0.0477, 0.6592], ["O", 0.5101, 0.9465, 0.9383], ["O", 0.9802, 0.0238, 0.9379], ["O", 0.4042, 0.4389, 0.2726], ["Sc", 0.2792, 0.662, 0.054], ["O", 0.7877, 0.2028, 0.3324], ["O", 0.5091, 0.9512, 0.4394], ["O", 0.3943, 0.3681, 0.5452], ["Sc", 0.5394, 0.808, 0.0755], ["Sc", 0.4462, 0.8114, 0.3417], ["Hf", 0.3876, 0.085, 0.8969], ["O", 0.8717, 0.4701, 0.065], ["O", 0.9558, 0.9341, 0.1589], ["O", 0.6337, 0.3829, 0.2665], ["O", 0.037, 0.1881, 0.1535], ["Sc", 0.0546, 0.6904, 0.5244]]}, "structure_after_r2scan": {"lattice_angstrom": [[10.559, 0.262, 0.088], [0.262, 10.928, -0.142], [0.088, -0.142, 10.924]], "sites_fractional": [["O", 0.8639, 0.5075, 0.8337], ["Hf", 0.0106, 0.8489, 0.9889], ["Hf", 0.5194, 0.8144, 0.7863], ["Hf", 0.7753, 0.6992, 0.451], ["O", 0.1517, 0.3432, 0.9859], ["O", 0.1603, 0.8054, 0.1057], ["O", 0.0113, 0.0294, 0.3887], ["Hf", 0.1111, 0.8818, 0.2751], ["Hf", 0.8049, 0.6394, 0.9912], ["Sc", 0.5998, 0.2691, 0.1193], ["O", 0.7281, 0.8135, 0.0544], ["O", 0.7246, 0.2553, 0.7665], ["Hf", 0.1793, 0.9817, 0.6987], ["Sc", 0.3636, 0.0857, 0.1876], ["O", 0.1473, 0.8549, 0.8503], ["O", 0.6207, 0.3917, 0.9814], ["O", 0.4297, 0.2187, 0.0414], ["O", 0.6, 0.9146, 0.6724], ["Sc", 0.0536, 0.4245, 0.5374], ["O", 0.253, 0.0689, 0.0266], ["Sc", 0.5701, 0.296, 0.6691], ["Hf", 0.6594, 0.0612, 0.3877], ["O", 0.2551, 0.2487, 0.2393], ["O", 0.784, 0.0904, 0.5538], ["O", 0.6265, 0.6103, 0.0696], ["Sc", 0.8378, 0.6509, 0.7165], ["O", 0.4422, 0.1829, 0.7425], ["Sc", 0.5085, 0.5586, 0.591], ["O", 0.3646, 0.9403, 0.7559], ["Hf", 0.0878, 0.1627, 0.9697], ["O", 0.8866, 0.7881, 0.5984], ["O", 0.6342, 0.4013, 0.5063], ["Sc", 0.9701, 0.523, 0.2027], ["O", 0.53, 0.4612, 0.7478], ["O", 0.1814, 0.5308, 0.1784], ["O", 0.9043, 0.568, 0.5238], ["O", 0.1683, 0.6022, 0.9082], ["Hf", 0.5296, 0.5393, 0.9151], ["O", 0.1355, 0.3726, 0.6997], ["O", 0.658, 0.6768, 0.8402], ["O", 0.7096, 0.0044, 0.2156], ["O", 0.153, 0.2671, 0.484], ["Sc", 0.8573, 0.1015, 0.1594], ["O", 0.412, 0.6728, 0.1941], ["O", 0.8914, 0.3227, 0.5566], ["O", 0.5183, 0.1739, 0.2771], ["Hf", 0.2099, 0.7015, 0.7608], ["O", 0.9065, 0.7448, 0.8749], ["O", 0.5476, 0.1776, 0.5135], ["Hf", 0.8812, 0.1994, 0.6806], ["O", 0.764, 0.8949, 0.4148], ["O", 0.2064, 0.134, 0.8113], ["Sc", 0.2686, 0.2538, 0.6325], ["O", 0.9634, 0.2605, 0.8473], ["O", 0.1634, 0.816, 0.6113], ["O", 0.163, 0.5468, 0.4514], ["O", 0.9763, 0.7787, 0.373], ["O", 0.9861, 0.3756, 0.3297], ["O", 0.7948, 0.5542, 0.3142], ["Hf", 0.2879, 0.3682, 0.1058], ["O", 0.2182, 0.0275, 0.2857], ["O", 0.638, 0.7387, 0.3052], ["O", 0.4591, 0.6106, 0.4192], ["O", 0.2449, 0.7687, 0.3574], ["O", 0.3781, 0.4884, 0.0069], ["Sc", 0.4667, 0.0272, 0.6031], ["Sc", 0.0619, 0.4551, 0.8483], ["Sc", 0.7988, 0.3401, 0.929], ["Sc", 0.7985, 0.8367, 0.2181], ["O", 0.2764, 0.0704, 0.5755], ["Hf", 0.1019, 0.1893, 0.3256], ["Sc", 0.5843, 0.5698, 0.2443], ["O", 0.3979, 0.685, 0.6983], ["Hf", 0.8006, 0.3746, 0.392], ["O", 0.761, 0.2073, 0.0482], ["Hf", 0.2935, 0.5836, 0.3291], ["O", 0.4475, 0.9162, 0.1915], ["Hf", 0.9094, 0.9528, 0.5194], ["O", 0.0694, 0.6062, 0.6905], ["O", 0.6682, 0.6556, 0.5887], ["Hf", 0.4958, 0.3243, 0.3957], ["O", 0.4213, 0.7159, 0.9422], ["O", 0.9272, 0.6918, 0.1229], ["O", 0.9982, 0.0426, 0.6631], ["O", 0.5135, 0.9433, 0.9349], ["O", 0.9715, 0.0246, 0.9567], ["O", 0.4014, 0.4297, 0.2633], ["Sc", 0.2772, 0.6583, 0.0526], ["O", 0.7909, 0.1998, 0.3275], ["O", 0.5078, 0.9549, 0.4346], ["O", 0.3939, 0.3746, 0.5519], ["Sc", 0.5385, 0.8093, 0.0682], ["Sc", 0.4457, 0.8146, 0.3397], ["Hf", 0.3876, 0.0844, 0.894], ["O", 0.882, 0.4658, 0.0589], ["O", 0.954, 0.928, 0.1662], ["O", 0.6381, 0.3859, 0.2696], ["O", 0.0247, 0.1842, 0.1511], ["Sc", 0.0596, 0.6939, 0.52]]}, "run_times": ["r²SCAN and HSE06 on the channel's crystal in our DFT code (8 atoms): 8 s on 16 vCPUs (Intel Xeon).", "melt, quench and vibrations of the glass with PET-MAD, 6 runs (99 atoms): 1,914 to 2,050 s each on 4 vCPUs (AMD EPYC).", "r²SCAN relaxation of the glass in our DFT code, 6 runs (99 atoms): 105 to 473 s each on 16 vCPUs (AMD EPYC, Intel Xeon).", "levels of the glass in our DFT code, once with HSE06 and twice with dielectric-dependent PBE0, 6 runs (99 atoms): 345 to 867 s each on 16 vCPUs (AMD EPYC, Intel Xeon).", "melt and quench of the insulator on the channel with PET-MAD, 10 runs (279 atoms): 714 to 1,307 s each on 16 vCPUs (AMD EPYC, Intel Xeon).", "r²SCAN relaxation of the stack in our DFT code, 10 runs (375 atoms): 202 to 486 s each on 16 vCPUs (AMD EPYC)."]}